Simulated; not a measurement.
{"formula": "C10H2F4", "space_group": "P2_1/c", "property": "refractive index and optical absorption", "method": {"name": "r²SCAN+rVV10 by independent particles, moved to HSE06's gap, without excitons, local fields, phonons or spin–orbit coupling", "program": "dft", "known_error": "In our tests on three crystals of molecules or rare-gas atoms the refractive index was 6 to 9% too high, partly because their relaxed cells are denser than the measured ones."}, "notes": ["Local fields, which are strong in a molecule or a molecular ion, would lower the index most along its bonds, and can halve the birefringence.", "The onsets rest on HSE06's gap, which is too narrow in such crystals, and leave out excitons, which lower a real edge and so take back much of that error, or reverse it. In our two tests, that gap lay 0.3 and 0.4 eV above the measured edge of absorption.", "Coordinates of k are in the reciprocal axes of the conventional cell.", "The remaining notes are on the crystal's structure and ground state.", "In a crystal of molecules, the gap in r²SCAN+rVV10 was typically 35 to 45% narrower than by G₀W₀ in our tests."], "values": {"refractive_index_at_long_wavelengths": 1.85, "electronic_permittivity": 3.43, "refractive_index_at_589_nm": 1.95, "refractive_index_at_589_nm_by_polarisation": {"at 46° from a": 1.56, "along b": 1.84, "at 35° from c": 2.36}, "birefringence_at_long_wavelengths": 0.659, "birefringence_at_589_nm": 0.798, "abbe_number": 11, "onset_of_direct_absorption_at_1_per_μm_eV": 3.98, "onset_above_band_gap_eV": 0.26, "onset_of_direct_absorption_at_10_per_μm_eV": 4.04, "direct_absorption_at_589_nm_per_μm": 0, "efficiency_of_an_ideal_solar_cell_0.5_μm_thick_by_direct_absorption_percent": 0.0}, "structure": {"cell": {"a": 6.003, "b": 11.406, "c": 5.562, "beta": 101.17}, "sites": [["C", "4e", 0.0845, 0.1016, 0.1185], ["C", "4e", 0.1126, 0.5524, 0.3249], ["C", "4e", 0.1937, 0.0505, 0.9486], ["C", "4e", 0.2238, 0.6032, 0.1495], ["C", "4e", 0.3221, 0.6464, 0.0018], ["H", "4e", 0.4084, 0.686, 0.8724], ["F", "4e", 0.17, 0.1989, 0.232], ["F", "4e", 0.3806, 0.1008, 0.9006]], "relaxed_in": "r²SCAN+rVV10", "starting_structure": "a measured one from the Crystallography Open Database"}, "ground_state": {"method": "r²SCAN+rVV10", "program": "dft", "energy_above_hull_meV_per_atom": 579, "magnetic_order": "none"}, "notes_on_the_results": {"notes": ["Every transition is moved up by 0.73 eV, which makes the least direct gap 3.98 eV, as in HSE06. The band gap in HSE06 is 3.72 eV, and without phonons nothing is absorbed between the two.", "The transition across r²SCAN+rVV10's least direct gap, at a point near k = (0.04, 0, 0.29), is weak: its Kane energy 2|p|²/m is 0.44 eV, as a mean over polarisations. The first transition at that point whose mean Kane energy is 1 eV or more lies 0.12 eV higher. But absorption is strong just above that gap, so the transition across the least direct gap doesn't describe the edge.", "Some polarisation reaches 1 per μm at 3.98 eV, and at 4.06 eV all of them do, a spread of 0.08 eV. The first polarisation lies along b and the last at 37° from a, 90° apart.", "Up to 11 eV, the mean ε₂, smoothed by 0.1 eV, has peaks of 16 at 4.2 eV, 3.7 at 6.0 eV, 3.5 at 7.9 eV and 1.1 at 10.3 eV.", "The remaining notes are on the crystal's structure and ground state.", "Its volume ends 6% smaller than in the measured structure from which it began. The calculation leaves out thermal and zero-point expansion."]}, "run_times": {"this_property": ["HSE06 single point with band energies (32 atoms, 18 k-points, bands at 7 k-points): 14 s on 16 vCPUs (AMD EPYC).", "r²SCAN+rVV10 single point with independent-particle optics (32 atoms, 48 k-points, 24-point k-mesh for the optics, 156 bands, k·p interpolation between the k-points): 22 s on 16 vCPUs (AMD EPYC).", "r²SCAN+rVV10 single point with independent-particle optics (32 atoms, 48 k-points, 1 k-point for the optics, 48 empty bands): 17 s on 16 vCPUs (AMD EPYC).", "Together these used 14 vCPU-minutes."]}}